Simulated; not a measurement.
{"formula": "Ag3Ni3TeO8", "space_group": "C2/m", "property": "Bader charges", "method": {"name": "r²SCAN+U (U = 2.4 eV on Ni), with Bader's analysis of the density", "program": "our DFT code", "known_error": "In our tests on over 100 crystals, our DFT code's and VASP's mean charges of an element differed by 0.01 e in the median, and by about 0.3 e at most, in perchlorates, where our DFT code's match a calculation with all the electrons."}, "notes": ["Sites are numbered by element in the order of the structure's list, and are given only where an element's atoms differ by 0.05 e or more.", "A Bader charge is not an oxidation state: in a salt it's usually smaller, and in an alloy it also counts how the atoms share the space.", "Our own script averages the atoms' charges, and gives any maximum of the density on a bond between two like atoms of a non-metal or metalloid to those atoms.", "Electrons between the atoms, as in an electride, count as an atom's unless the density has a maximum there.", "The values leave out spin–orbit coupling.", "The remaining notes are on the crystal's structure and ground state.", "r²SCAN+U can choose the wrong magnetic order, or give one to a crystal that really has none."], "caution": "The crystal's structure or ground state is in some doubt; see the notes after the results.", "values": {"mean_charges_e": {"Ag": 0.6, "Ni": 1.36, "Te": 3.34, "O": -1.15}, "charges_of_unlike_sites_e": {"O1": -1.07, "O2": -1.17, "O3": -1.18}, "mean_basin_volumes_Å3": {"Ag": 21.0, "Ni": 8.6, "Te": 8.6, "O": 12.2}}, "structure": {"cell": {"a": 10.393, "b": 6.054, "c": 7.296, "beta": 121.8}, "sites": [["Ag", "2a", 0, 0, 0], ["Ag", "4e", 0.25, 0.25, 0], ["Ni", "2c", 0, 0, 0.5], ["Ni", "4f", 0.25, 0.25, 0.5], ["Te", "2d", 0, 0.5, 0.5], ["O", "4i", 0.1098, 0, 0.3374], ["O", "4i", 0.406, 0, 0.6648], ["O", "8j", 0.1409, 0.2612, 0.6672]], "relaxed_in": "r²SCAN+U (U = 2.4 eV on Ni)", "starting_structure": "a calculated one from the Alexandria database"}, "ground_state": {"method": "r²SCAN+U", "program": "our DFT code", "energy_above_hull_meV_per_atom": 24, "magnetic_order": "ferrimagnetic", "kind_of_order_is_decided_in_this_method": false}, "notes_on_the_results": {"notes": ["The remaining notes are on the crystal's structure and ground state.", "The magnetic order is undecided, since the lowest states are too close to rank with confidence.", "The ground state's Fermi level lies about 0.4 eV below a gap of about 1.0 eV, with 1 hole between them for every 15 atoms.", "The crystal comes out as a metal with its U, which suits insulators: a U favours moments, and an order of charges or orbitals that would open a gap can be missed."]}, "run_times": {"this_property": ["Our DFT code, r²SCAN+U single point with Bader charges (15 atoms, 8×8×8 k-mesh, spin-polarised): 78 s on 16 vCPUs (AMD EPYC)."]}}